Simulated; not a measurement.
{"formula": "LiBaInBr4", "space_group": "P2_1/m", "property": "relaxed structure and formation energy", "method": {"name": "r²SCAN+rVV10", "program": "dft"}, "notes": ["A learned potential took the relaxation's first steps, and DFT finished it. No distortion of lower symmetry was looked for, except any that an order of spins or orbitals brings, so the crystal may be unstable against one.", "The hull is built from a list of measured and predicted phases of these elements, in the same method. Most of those were relaxed by a learned potential and then loosely by DFT, which in a few left the potential's cell as it was.", "A label such as Br1 counts that element's sites, in the structure's order.", "The formation energy is relative to bcc Li, bcc Ba, fcc In and solid Br₂.", "Our list of phases has no other structure of this formula, so none was compared.", "The gap of a halide in r²SCAN+rVV10 is typically 25 to 35% too narrow, by our tests."], "structure": {"cell": {"a": 6.837, "b": 7.212, "c": 9.436, "beta": 110.4}, "sites": [["Li", "2e", 0.2318, 0.25, 0.3044], ["Ba", "2e", 0.7235, 0.25, 0.924], ["In", "2e", 0.8098, 0.25, 0.4666], ["Br", "2e", 0.4123, 0.25, 0.5792], ["Br", "2e", 0.4353, 0.25, 0.1322], ["Br", "4f", -0.0171, 0.5061, 0.2158]], "relaxed_in": "r²SCAN+rVV10", "before_relaxation": {"source": "a calculated one from the Alexandria database", "space_group": "P2_1/m", "cell": {"a": 7.335, "b": 7.496, "c": 9.298, "beta": 109.61}, "sites": [["Li", "2e", 0.2454, 0.25, 0.3071], ["Ba", "2e", 0.7404, 0.25, 0.9348], ["In", "2e", 0.7901, 0.25, 0.4612], ["Br", "2e", 0.4373, 0.25, 0.5868], ["Br", "2e", 0.44, 0.25, 0.1262], ["Br", "4f", 0.0067, 0.5011, 0.2229]]}}, "values": {"formation_energy_eV_per_atom": -1.745, "energy_above_hull_meV_per_atom": 58, "cohesive_energy_eV_per_atom": 3.52, "band_gap_eV": 3.28, "gap_is_direct": false, "least_direct_gap_eV": 3.33, "density_g_per_cm3": 4.41, "volume_Å3_per_atom": 31.15, "magnetic_order": "none", "dimensions_of_bonding": 3, "is_polar": false, "nearest_neighbours_Å": {"Li–Br": 2.45, "Ba–Br": 3.21, "In–Br": 3.25}, "neighbours": {"Li": "4 Br (3 at 2.45 and 1 at 2.48 Å) [LiBr₄ tetrahedron, angles 98 to 120°]", "Ba": "8 Br (6 at 3.21 to 3.28 and 2 at 3.75 Å)", "In": "9 Br at 3.25 to 3.88 Å and 2 Li at 3.71 Å", "Br1": "1 Li at 2.45 Å, 1 Ba at 3.21 Å and 4 In (1 at 3.25 and 3 at 3.88 Å)", "Br2": "1 Li at 2.48 Å, 3 Ba (1 at 3.23 and 2 at 3.75 Å) and 1 In at 3.30 Å", "Br3": "1 Li at 2.45 Å, 2 Ba at 3.27 and 3.28 Å and 2 In at 3.34 and 3.52 Å"}, "lowest_mixture_of_other_formulas": [{"formula": "BaBr2", "space_group": "Pnma", "share_of_atoms": 0.429, "formation_energy_eV_per_atom": -2.556, "structure_is_from": "the Materials Project"}, {"formula": "InBr", "space_group": "Cmcm", "share_of_atoms": 0.286, "formation_energy_eV_per_atom": -0.741, "structure_is_from": "the Materials Project"}, {"formula": "LiBr", "space_group": "Fm-3m", "share_of_atoms": 0.286, "formation_energy_eV_per_atom": -1.736, "structure_is_from": "the Materials Project"}], "energy_above_that_mixture_meV_per_atom": 58}, "notes_on_the_results": {"notes": ["Through its 4 Br, Li shares a face with 1 In, edges with 3 Ba and 3 In, and corners with 2 Ba. Through its 8 Br, Ba shares faces with 2 In, edges with 3 Li, 4 Ba and 2 In, and corners with 2 Li, 2 Ba and 5 In. Through its 9 Br, In shares faces with 1 Li, 2 Ba and 2 In, edges with 3 Li, 2 Ba and 2 In, and corners with 5 Ba and 4 In.", "No moments survive from a start with parallel spins.", "The band gap is indirect, from a point near k = (0.55, 0, −0.24) to a point near k = (0.5, 0.3, 0). The least direct gap lies at a point near k = (0.5, 0.28, 0). Here k is in the reciprocal axes of the conventional cell."], "on_the_method": {"known_error": "On compounds with a large volume per atom in our tests, it missed measured formation enthalpies by 0.06 eV per atom and volumes by 1.7% on average. Its competing phases and elements may have used any of our builds. Put on one zero, their energies agreed within 0.13 meV per atom in nine of ten, but about one magnetic run in fifty ended in another state."}}, "run_times": {"relaxation_and_ground_state": ["The learned potential PET-MAD, first guess at the structure, which DFT may not use (14 atoms): 11 s on 4 vCPUs (AMD EPYC).", "r²SCAN+rVV10 single point (14 atoms, 24 k-points, spin-polarised): 10 s on 4 vCPUs (AMD EPYC).", "r²SCAN+rVV10 relaxation, 2 runs (14 atoms): 8 s (24 k-points, 9 steps) and 31 s (105 k-points, 2 steps) on 16 vCPUs.", "r²SCAN+rVV10 single point with band energies, 3 runs (14 atoms, 24 k-points): from 4 s (bands at 27 k-points) to 14 s (bands at 77 k-points) on 16 vCPUs, summing to 22 s.", "Together these used 18 vCPU-minutes."]}}